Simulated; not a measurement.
{"formula": "RhPtGe2", "space_group": "Pmn2_1", "property": "orbital make-up of the electronic states", "method": {"name": "r²SCAN, with Löwdin's projections of the states", "program": "our DFT code", "known_error": "In our tests on 61 crystals, our DFT code and VASP agreed within 0.05 eV on a centre and 1 point on a share nine times in ten, but another choice of orbitals often changes a share by 10 to 60% of itself, and typically moves a centre by 0.1 eV, or by 0.3 for an early metal's d and 0.7 for a metal's p."}, "notes": ["Our DFT code projects the states on free atoms' orbitals, made orthogonal by Löwdin's method, and our own script averages over energy, so counts and shares are approximate.", "A shell's centre is the mean energy of the middle 80% of its filled states, over all its element's atoms, and its marks are the means around their 10% and 90% points. Its count includes its share of the bonds, so a formally empty shell has one too.", "Energies are from the Fermi level, and states are counted down to −12 eV, or −17 for Ge 4s and Ge 4p. A shell may have gaps between its marks, so its centre is a mean and needn't be a level. Weight in a distant band can pull a mark far out, and the centre too.", "Densities of states are of both spins, and are converged to about 5%, except beside narrow peaks and in dips. Those at the Fermi level are averaged over about 0.1 eV, so beside a steep edge they take in its tail.", "The rest of the states lies in shells that aren't named, such as most elements' outer s, or in no orbital, as between the atoms. Most metals' empty p shells aren't projected on, so their neighbours' counts and shares take in part of that weight.", "These states are calculated without spin–orbit coupling, which would split Pt 5d."], "structure": {"cell": {"a": 3.629, "b": 5.554, "c": 6.24}, "sites": [["Rh", "2a", 0, 0.2505, 0], ["Pt", "2a", 0, 0.7481, 0.1002], ["Ge", "2a", 0, 0.0597, 0.3799], ["Ge", "2a", 0, 0.5639, 0.7167]], "relaxed_in": "r²SCAN", "starting_structure": "a calculated one from the Open Quantum Materials Database"}, "values": {"filled_shells": {"Rh 4d": {"electrons_per_atom": 8.4, "centre_eV": -2.95, "lower_mark_eV": -5.6, "upper_mark_eV": -1.3}, "Pt 5d": {"electrons_per_atom": 8.9, "centre_eV": -4.31, "lower_mark_eV": -6.6, "upper_mark_eV": -2.1}, "Ge 4s": {"electrons_per_atom": 1.4, "centre_eV": -9.31, "lower_mark_eV": -11.5, "upper_mark_eV": -3.4}, "Ge 4p": {"electrons_per_atom": 2.6, "centre_eV": -4.23, "lower_mark_eV": -7.8, "upper_mark_eV": -1.0}}, "states_at_the_fermi_level_per_eV_per_atom": 0.14, "mean_states_per_eV_per_atom_in_ranges_from_the_fermi_level": {"−1.5 to 0 eV": 0.45, "−0.3 to 0 eV": 0.15, "0 to 0.3 eV": 0.2, "0 to 1.5 eV": 0.3}, "shares_at_the_fermi_level_percent": {"Ge 4p": 40, "Rh 4d": 31, "Pt 5d": 15, "Ge 4s": 8, "the rest": 6}, "states_at_the_fermi_level_per_eV_per_atom_of_its_element": {"Rh 4d": 0.18, "Pt 5d": 0.083, "Ge 4s": 0.023, "Ge 4p": 0.11}}, "ground_state": {"method": "r²SCAN", "program": "our DFT code", "energy_above_hull_meV_per_atom": 0, "magnetic_order": "none"}, "notes_on_the_results": {"notes": ["Within 1.5 eV of the Fermi level the density of states, per eV and atom and averaged over about 0.1 eV, is highest (0.74) at −1.30 eV. Within 1.5 eV of the Fermi level it is lowest (0.14) at the Fermi level."]}, "run_times": {"this_property": ["Our DFT code, r²SCAN single point with density of states (8 atoms, 420 k-points, 2,376-point k-mesh for the density of states): 42 s on 16 vCPUs (AMD EPYC)."]}}